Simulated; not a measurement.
{"material": "amorphous SiO₂/largely crystalline HfO₂ with an oxide layer of Tl, at 3.6×10¹⁴ cations/cm²", "family": "thinner and thicker dipole layers between amorphous silica and largely crystalline hafnia", "design": {"dopant": "Tl", "codopant": null, "share": 50, "cations": 4}, "added_cations_1e14_per_cm2": {"Tl": 3.63}, "method": "Learned potentials made this structure. NEP89 quenched the two films, and PET-MAD relaxed them, and then, with every mass set to 25 u, melted the middle of the stack at 5000 K, held it at 3200 K for 4.5 ps, cooled it to 1400 K in 9 ps and then to 100 K, and relaxed it. r²SCAN at 500 eV (PAW, Γ point, dipole correction) then relaxed it for up to 12 steps, towards 0.12 eV/Å. Atoms tagged 0 stayed where the potentials put them, and those tagged 2 moved as one body. The undoped stacks' and crystalline oxides' values were calculated beforehand in the DFT code, with the same PAW files. A threshold shift is the vacuum step of a blank, which is the same stack with a layer of HfO₂, less this stack's. The blank's layer has as many cations as this one. What HSE06 adds to the blank is taken from a blank with eight. No cell was tested for whether bonds still join the silica to the hafnia.", "check_against_measurements": "At this dose the method failed its check. With La, Al and Y, mean shifts from the blank were 0.165 V off, where predicting no shift gives 0.166, though the three came out in the measured order. From the stack with no layer, which wasn't the check's zero, they were 0.05 V off. The measured values were interpolated or scaled from other doses, and the other elements and quantities are unchecked at this one. No measured shift was compared for Tl.", "limits": "There is no silicon channel, gate metal or fixed charge, and the layer was put at the interface by hand. The potentials have no explicit long-range electrostatics. PET-MAD's energies favour large dipoles more than r²SCAN's do, so it probably exaggerates differences between layers. The slab's free faces can set its gap. The melt's height is fixed by an assumed volume for each oxide, which the added thickness mostly repeats.", "note": "This is one small glass. Its step scatters from glass to glass by 0.6 to 1.2 V, depending on the layer, so only the mean of many is a prediction. A state's shares are as the DFT code divides it among the atoms, and another division would give other shares.", "zero_of_the_shifts": "The blank only adds HfO₂ to HfO₂, which should shift nothing, yet its vacuum step lies 0.21 ± 0.05 V from that of the stack with no layer, for an unknown cause. So the zero of these shifts is unsure by about that much, and those from the blank were mostly more negative than the measured ones.", "threshold_shift_of_all_cells_V": {"mean": -0.675, "standard_error": 0.078, "cells": 127, "mean_from_the_stack_with_no_layer": -0.463}, "r2SCAN": {"vacuum_step_hafnia_less_silica_eV": -0.617, "slab_gap_eV": 3.493, "highest_filled_state_shares": {"Si": 0.01, "O": 0.65, "Hf": 0.04, "Tl": 0.3}, "lowest_empty_state_shares": {"Si": 0.02, "O": 0.33, "Hf": 0.04, "Tl": 0.62}, "threshold_shift_V": -1.341, "largest_force_left_eV_per_angstrom": 0.281, "dopants": {"Tl": {"effective_coordination_number": 3.3, "oxygen_bond_angstrom": 2.621, "share_of_its_oxygens_on_Si": 0.29, "share_of_its_oxygens_on_Hf": 0.86}}, "Si_O_Si_bridges": 44, "oxygens_on_one_Si": 8, "O_O_bonds": 0}, "structure_from_the_learned_potentials": {"cell_angstrom": [10.5, 10.5, 28.0], "elements": "Si Si Si O Si O Si O O O O Si Si Si Si O O Si O Si Si O O Si O Si O O Si O O Si O Si O Si Si O Si Si Si O O O O O O O O Si O O O O Si O O O O O O O O O O O O O O O O O O Hf Hf O O O O O O O O O Hf O O O O O O O O Hf O O O Hf O Hf O O Hf O Hf Hf Hf O O O Hf O O Hf Hf O O Hf O O Hf Hf O O O Hf Hf O O Hf Hf O Hf O O O O Hf Hf O O Hf O O O Tl Tl Tl O Tl", "tags": "101111000111011101011101101001101000010001110000010101001001000001010111211112112111222122212111221211221122222222112222112121111211212112121221111111", "positions_angstrom": [[3.018, 7.256, 11.472], [4.583, 10.281, 6.296], [5.739, 6.156, 11.183], [0.708, 3.54, 10.705], [1.67, 9.905, 10.574], [8.442, 3.881, 10.214], [7.96, 3.932, 8.682], [3.571, 0.845, 5.538], [2.392, 4.998, 7.8], [3.013, 5.253, 14.72], [5.911, 6.984, 9.804], [8.73, 6.478, 11.94], [2.43, 1.911, 6.055], [3.96, 4.011, 15.144], [4.79, 3.149, 10.687], [2.728, 0.452, 9.814], [4.439, 0.126, 7.899], [1.724, 5.431, 13.708], [9.932, 1.533, 7.555], [9.687, 3.688, 11.239], [9.438, 0.738, 11.514], [4.556, 6.945, 11.99], [4.771, 2.489, 9.077], [1.895, 3.006, 11.778], [5.482, 4.62, 10.77], [3.667, 1.329, 8.701], [3.016, 6.598, 9.983], [2.744, 3.464, 5.627], [8.448, 7.494, 6.853], [9.226, 7.466, 13.032], [2.035, 1.535, 12.287], [3.612, 7.319, 6.583], [2.053, 6.549, 12.564], [7.721, 10.218, 6.115], [0.664, 5.128, 5.935], [2.115, 6.365, 8.632], [6.062, 6.389, 8.322], [9.516, 2.285, 12.023], [2.249, 4.91, 6.176], [8.604, 1.15, 8.408], [9.87, 1.815, 5.951], [3.249, 3.473, 11.002], [0.802, 8.84, 9.63], [9.145, 7.182, 10.544], [9.361, 3.34, 5.614], [0.924, 1.578, 5.486], [7.606, 2.42, 8.223], [9.434, 7.773, 8.131], [8.337, 8.736, 5.813], [10.265, 7.595, 9.458], [4.711, 6.505, 7.462], [5.59, 2.26, 11.808], [7.852, 10.403, 7.727], [8.383, 0.11, 12.569], [9.651, 4.77, 6.357], [9.295, 4.494, 7.93], [0.637, 6.262, 9.235], [6.132, 10.405, 5.77], [3.072, 6.178, 5.527], [9.434, 4.987, 12.224], [4.128, 8.732, 5.997], [7.008, 7.414, 7.547], [8.808, 6.131, 6.023], [6.715, 4.896, 8.311], [2.352, 7.602, 7.593], [0.358, 10.479, 11.373], [8.712, 0.802, 5.371], [2.649, 8.858, 11.431], [2.51, 1.845, 7.682], [8.808, 0.776, 9.973], [7.112, 6.264, 12.008], [1.532, 3.966, 13.068], [8.696, 1.758, 22.555], [3.738, 6.96, 18.43], [8.531, 0.006, 14.734], [10.162, 9.47, 14.583], [5.588, 4.346, 15.114], [8.666, 3.509, 20.601], [0.367, 5.766, 14.503], [4.994, 6.642, 16.903], [1.012, 8.744, 22.629], [9.181, 0.637, 16.482], [4.682, 5.054, 18.934], [3.986, 2.709, 14.22], [4.821, 5.246, 21.085], [8.7, 8.751, 22.565], [8.663, 10.498, 20.609], [4.62, 1.864, 18.864], [5.94, 3.5, 20.789], [3.45, 1.751, 22.567], [8.669, 7.009, 20.599], [2.085, 1.548, 18.381], [0.696, 7.003, 20.799], [3.066, 3.203, 18.568], [9.65, 1.878, 18.964], [10.062, 5.257, 18.989], [3.452, 8.742, 22.555], [7.41, 7.0, 22.181], [10.254, 7.215, 16.719], [10.076, 5.255, 21.086], [6.421, 1.088, 15.104], [7.489, 5.306, 18.181], [7.405, 3.504, 22.181], [3.417, 6.98, 20.607], [8.806, 3.753, 18.32], [3.148, 10.245, 18.463], [10.076, 8.75, 21.098], [3.411, 0.003, 20.61], [3.412, 3.491, 20.601], [3.45, 5.238, 22.561], [10.077, 1.752, 21.093], [1.01, 1.753, 22.623], [1.007, 5.252, 22.619], [7.408, 0.002, 22.189], [9.073, 0.089, 18.353], [8.148, 5.948, 15.216], [0.688, 3.502, 20.803], [2.161, 10.498, 22.198], [6.261, 8.748, 22.613], [0.69, 10.5, 20.815], [5.876, 4.816, 17.254], [9.218, 4.462, 14.784], [6.255, 5.251, 22.61], [10.059, 8.84, 18.967], [8.697, 5.259, 22.552], [0.572, 6.997, 18.387], [5.901, 1.191, 17.199], [2.211, 8.412, 18.134], [6.851, 2.971, 17.475], [2.16, 6.994, 22.192], [9.387, 7.642, 14.992], [9.602, 3.733, 16.536], [4.82, 1.752, 21.091], [2.167, 5.69, 18.27], [6.258, 1.757, 22.614], [7.898, 3.205, 13.97], [7.105, 0.092, 18.17], [4.828, 8.746, 21.088], [6.059, 2.595, 13.843], [5.936, 0.001, 20.804], [7.724, 8.821, 15.283], [2.16, 3.498, 22.19], [5.942, 6.996, 20.79], [4.248, 0.05, 16.895], [4.589, 8.771, 19.027], [2.048, 0.641, 14.452], [5.269, 8.223, 14.974], [7.458, 7.712, 18.352], [3.828, 3.651, 16.746], [6.304, 10.03, 10.985]]}, "structure_after_r2SCAN": {"cell_angstrom": [10.5, 10.5, 28.0], "elements": "Si Si Si O Si O Si O O O O Si Si Si Si O O Si O Si Si O O Si O Si O O Si O O Si O Si O Si Si O Si Si Si O O O O O O O O Si O O O O Si O O O O O O O O O O O O O O O O O O Hf Hf O O O O O O O O O Hf O O O O O O O O Hf O O O Hf O Hf O O Hf O Hf Hf Hf O O O Hf O O Hf Hf O O Hf O O Hf Hf O O O Hf Hf O O Hf Hf O Hf O O O O Hf Hf O O Hf O O O Tl Tl Tl O Tl", "tags": "101111000111011101011101101001101000010001110000010101001001000001010111211112112111222122212111221211221122222222112222112121111211212112121221111111", "positions_angstrom": [[3.074, 7.334, 11.408], [4.583, 10.281, 6.296], [5.744, 6.208, 11.143], [0.784, 3.606, 10.726], [1.697, 9.95, 10.533], [8.475, 3.913, 10.207], [7.96, 3.932, 8.682], [3.571, 0.845, 5.538], [2.392, 4.998, 7.8], [3.143, 5.564, 14.61], [5.914, 7.04, 9.775], [8.746, 6.556, 11.923], [2.43, 1.911, 6.055], [4.304, 4.493, 14.984], [4.816, 3.188, 10.653], [2.741, 0.535, 9.842], [4.439, 0.126, 7.899], [1.799, 5.642, 13.672], [9.932, 1.533, 7.555], [9.749, 3.773, 11.214], [9.492, 0.814, 11.48], [4.59, 7.009, 11.966], [4.771, 2.489, 9.077], [1.921, 3.106, 11.868], [5.418, 4.696, 10.699], [3.667, 1.329, 8.701], [3.053, 6.616, 9.948], [2.744, 3.464, 5.627], [8.448, 7.494, 6.853], [8.992, 7.424, 13.196], [1.97, 1.667, 12.477], [3.612, 7.319, 6.583], [2.044, 6.697, 12.462], [7.721, 10.218, 6.115], [0.664, 5.128, 5.935], [2.115, 6.365, 8.632], [6.062, 6.389, 8.322], [9.567, 2.359, 11.978], [2.249, 4.91, 6.176], [8.604, 1.15, 8.408], [9.87, 1.815, 5.951], [3.294, 3.429, 11.064], [0.829, 8.926, 9.557], [9.236, 7.405, 10.64], [9.361, 3.34, 5.614], [0.924, 1.578, 5.486], [7.606, 2.42, 8.223], [9.434, 7.773, 8.131], [8.337, 8.736, 5.813], [10.292, 7.677, 9.452], [4.711, 6.505, 7.462], [5.744, 2.382, 11.74], [7.852, 10.403, 7.727], [8.412, 0.239, 12.541], [9.651, 4.77, 6.357], [9.295, 4.494, 7.93], [0.642, 6.319, 9.263], [6.132, 10.405, 5.77], [3.072, 6.178, 5.527], [9.568, 5.133, 12.118], [4.128, 8.732, 5.997], [7.008, 7.414, 7.547], [8.808, 6.131, 6.023], [6.715, 4.896, 8.311], [2.352, 7.602, 7.593], [0.416, 10.562, 11.337], [8.712, 0.802, 5.371], [2.717, 8.928, 11.334], [2.51, 1.845, 7.682], [8.836, 0.796, 9.961], [7.158, 6.214, 11.887], [1.598, 4.153, 13.096], [9.172, 2.486, 22.397], [4.213, 7.632, 18.264], [8.703, 0.448, 14.69], [10.25, 9.754, 14.345], [5.863, 4.893, 14.632], [9.142, 4.237, 20.442], [0.463, 6.076, 14.456], [5.375, 7.387, 16.647], [1.488, 9.472, 22.47], [9.678, 1.112, 16.262], [5.151, 5.82, 18.758], [4.268, 3.064, 14.251], [5.297, 5.975, 20.926], [9.176, 9.479, 22.406], [9.14, 11.226, 20.45], [5.146, 2.627, 18.744], [6.417, 4.228, 20.63], [3.927, 2.479, 22.408], [9.145, 7.737, 20.441], [2.632, 2.341, 18.249], [1.172, 7.731, 20.641], [3.575, 4.039, 18.421], [10.09, 2.571, 18.797], [10.507, 5.961, 18.825], [3.928, 9.47, 22.397], [7.886, 7.728, 22.023], [10.597, 7.792, 16.581], [10.552, 5.983, 20.928], [6.748, 1.542, 15.013], [7.841, 5.941, 18.219], [7.881, 4.232, 22.023], [3.893, 7.708, 20.448], [9.211, 4.476, 18.249], [3.558, 10.944, 18.331], [10.552, 9.478, 20.939], [3.887, 0.732, 20.452], [3.888, 4.219, 20.443], [3.926, 5.966, 22.403], [10.553, 2.48, 20.935], [1.486, 2.481, 22.465], [1.483, 5.98, 22.46], [7.884, 0.73, 22.031], [9.522, 0.789, 18.202], [8.125, 6.251, 15.546], [1.165, 4.23, 20.644], [2.637, 11.226, 22.04], [6.737, 9.476, 22.454], [1.166, 11.228, 20.657], [6.482, 5.642, 16.846], [9.308, 4.885, 14.801], [6.731, 5.979, 22.452], [10.523, 9.546, 18.8], [9.173, 5.987, 22.393], [1.024, 7.697, 18.217], [6.287, 1.957, 17.134], [2.644, 9.098, 17.959], [7.288, 3.724, 17.089], [2.636, 7.722, 22.033], [9.478, 8.07, 14.984], [9.981, 4.226, 16.446], [5.296, 2.48, 20.932], [2.62, 6.356, 18.112], [6.734, 2.485, 22.456], [8.159, 3.547, 13.893], [7.562, 0.873, 18.019], [5.304, 9.474, 20.93], [6.292, 2.981, 13.705], [6.412, 0.729, 20.646], [7.907, 9.308, 15.382], [2.636, 4.226, 22.031], [6.418, 7.724, 20.632], [4.674, 0.742, 16.78], [5.021, 9.476, 18.861], [2.071, 1.036, 14.717], [5.363, 9.162, 14.941], [7.868, 8.39, 18.323], [4.459, 4.373, 16.612], [6.288, 10.206, 11.174]]}, "run_times": ["melt and quench of 2 cells with the learned potential PET-MAD, 64 runs (150 atoms): 1,851 to 4,333 s each on 4 vCPUs (AMD EPYC, Intel Xeon).", "r²SCAN relaxation, 127 runs (150 atoms): 107 to 1,980 s each on 16 vCPUs (AMD EPYC, Intel Xeon).", "HSE06 single point, 4 runs (150 atoms): 478 to 861 s each on 16 vCPUs (AMD EPYC, Intel Xeon)."]}